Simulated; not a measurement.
{"film": "borosilicate glass with four B to 15 Si", "guest": "Mo", "charge": "0", "method": "Plane-wave PAW DFT in our DFT code, at Γ, in fixed periodic cells with one added atom of the guest. Many starts were proposed by a learned potential, and r²SCAN found every structure here, with a cutoff of 330 eV, coarse grids and a held total spin. Energies are single points at those structures, with a free spin and the program's search for lower electronic states, in r²SCAN, r²SCAN+rVV10 and PBEsol at 570 eV, and in HSE06 and DD-PBE0 at 510 eV. (The cutoffs are smooth, and the program's warnings quote their upper ends, 10% higher.) Another method may prefer another site, spin or path than r²SCAN's. DD-PBE0 is PBE0 with 1/ε∞ of exact exchange, here 0.47. A full shell with a wide gap was tested for a magnetic state only in r²SCAN. There is no spin–orbit coupling, and no thermal or zero-point term. A cell's highest filled and lowest empty Kohn–Sham levels are given where they lie at the guest, shifted for its images, which can put them outside the gap.", "cells": "The film is modelled by 5 periodic cells, with no surface, which were chosen from 12 for a low energy and a wide gap. Each was built from chosen groups, with no dangling bond, by Wooten, Winer and Weaire's bond switching on our own rough springs, at a chosen 2.12 g/cm³, so its chemistry is assumed, and a deposited film has more defects. The learned potential PET-MAD-S 1.6 then relaxed each, with or without a brief anneal, and kept whichever of 40 or more local disturbances lowered it, and r²SCAN+rVV10 relaxed it to zero stress. This record uses 2 of them.", "check_against_measurements": "This film and charge haven't been checked. In the method's main check, which it missed, singly charged ions' barriers in SiO₂ and As₂Se₃ were about a quarter too low. Six looser comparisons were from 56% too low to 31% too high, and four disputed or doubtful measurements were missed by factors of 2 to 9.", "known_errors": "Cells' barriers scatter by a median 21% of their mean. A missed chain leaves a barrier too high, and a missed site too low. Searched twice as hard from another seed, 11 barriers under 2.8 eV moved by a mean of 7% (37% at worst). Higher ones are usually too high: 11 moved by a mean of 12% (39% at worst), mostly downwards. The RPA, at r²SCAN's structures, differed from 113 full shells' barriers by a mean of 4%, and VASP's r²SCAN from 14 barriers by 1%. In cells four times as large, 9 barriers at charge +1 moved by a mean of 1.4%, and 3 other saddles weren't found again. Real films have rarer and deeper traps, and other defects, than a few small cells do.", "film_alone": {"atoms_in_a_cell": {"Si": 30, "B": 8, "O": 72}, "density_g_per_cm3": 2.11, "r²SCAN_permittivity_at_Γ_as_a_median_of_three_cells": {"static": 3.62, "optical": 2.11}, "gap_at_Γ_eV": {"r²SCAN": 6.36, "r²SCAN+rVV10": 6.22, "PBEsol": 5.68, "HSE06": 7.48, "DD-PBE0": 10.54}}, "definitions": "A cell's barrier is the highest top on the lowest chain of hops found that takes the guest from its lowest site to a site at least 10 Å away, and counts from the lowest site. The search, in r²SCAN, pulled the guest from the low sites in many directions, ran elastic bands between some of them, converged the saddles that mattered, and relaxed to both sides of each. The other methods were run only at the first site and r²SCAN's one or two highest tops, so they can miss their own highest. It's that atom's own barrier, with no field and no other defect. The charge is the whole cell's, and the barrier has no correction for its images. The film's strain energy is that of its atoms as they stand, with the guest taken away, over the untouched film. Its lasting change compares the last site with the first, each emptied and relaxed. Two of the film's atoms count as bonded up to 0.33 Å over their covalent radii's sum, unless both are Si, Ge, B or P and they share two or more N, O or C neighbours. A bond is listed as broken or made only if their distance also changes by over 0.5 Å, and a metal's contacts with metals, Si or Ge aren't listed.", "this_charge's_mean_energy_over_the_stablest_at_mid-gap_eV": {"r²SCAN": 0.68, "HSE06": 1.09}, "mean_barrier_eV": {"r²SCAN": 1.83, "r²SCAN+rVV10": 1.83, "PBEsol": 1.65, "HSE06": 1.84, "DD-PBE0": 1.92}, "methods_spread_percent_of_r²SCAN's": 15, "methods_agree_on_the_cells'_order": true, "rates": {"about": "log₁₀ of the rate a second of such a move, from each method's mean barrier, with an assumed prefactor of 10¹³ a second, no field, and the film and the charge unchanged. An error of 0.2 eV is 1.5 powers of ten at 400 °C.", "100 °C": {"r²SCAN": -11.7, "r²SCAN+rVV10": -11.7, "PBEsol": -9.3, "HSE06": -11.9, "DD-PBE0": -12.9, "r²SCAN's_slowest_and_fastest_cells": [-13.6, -9.8]}, "400 °C": {"r²SCAN": -0.7, "r²SCAN+rVV10": -0.7, "PBEsol": 0.6, "HSE06": -0.8, "DD-PBE0": -1.4, "r²SCAN's_slowest_and_fastest_cells": [-1.8, 0.4]}}, "by_cell": {"cell 1": {"search": "8 paths that a learned potential proposed, 110 pulls (14 of them drawing together atoms of the film that had lost a bond) and 21 bands met 114 sites and 21 converged saddles, in 10,002 force calls, of which the last 3,997 gained little or nothing.", "barrier_eV": {"r²SCAN": 1.97, "r²SCAN+rVV10": 1.96, "PBEsol": 1.76, "HSE06": 1.99, "DD-PBE0": 2.03}, "r²SCAN": {"lowest_site": {"film's_bonds_changed": {"broken": {"Si–O": 1}}, "neighbours_Å": "O 1.97, O 2.31, Si 2.52", "guest's_Bader_charge_e": 0.95, "cell's_moment_μB": 4.0, "guest's_Hirshfeld_moment_μB": 3.52, "highest_filled_level": {"over_the_film's_valence_edge_eV": 3.11, "share_on_the_guest": 0.7}, "lowest_empty_level": {"over_the_film's_valence_edge_eV": 5.45, "share_on_the_guest": 0.74}, "film's_strain_energy_eV": 6.05, "atoms_within_3.6_Å_of_the_guest_xyz": "O 0.80 -1.73 -0.51; O -0.89 2.09 -0.36; Si 1.06 -0.15 2.29; B 0.60 -2.91 0.09; O 2.79 0.50 -1.08; B -2.10 2.50 0.27; O 1.28 2.55 -1.79; Si -0.29 2.91 -1.69; O 1.10 1.35 2.96; O 2.65 -0.57 2.11; O -0.68 -3.38 0.34"}, "highest_top": {"distance_from_the_lowest_site_Å": 6.0, "film's_bonds_changed_since_then": {"made": {"Si–O": 1}}, "neighbours_Å": "O 2.31, O 2.35, Si 2.42, O 2.65", "guest's_Bader_charge_e": 0.57, "cell's_moment_μB": 4.0, "guest's_Hirshfeld_moment_μB": 3.55, "highest_filled_level": {"over_the_film's_valence_edge_eV": 3.85, "share_on_the_guest": 0.78}, "film's_strain_energy_eV": 2.81, "atoms_within_3.6_Å_of_the_guest_xyz": "O -1.00 -0.88 -1.89; O 2.11 -0.42 0.94; Si 2.16 -0.71 -0.83; O 0.21 1.89 1.85; O -2.82 -0.06 -0.26; O -2.15 0.67 2.11; O 1.52 -1.88 -1.92; O -2.06 -1.86 1.48; Si -0.78 1.06 2.86; O 2.70 0.76 -1.50; Si -2.63 -0.77 -1.69; Si -2.91 -0.49 1.30; Si 0.22 -1.60 -2.79; O 0.03 -0.27 3.28; O 2.30 2.69 0.36; Si 1.75 2.50 1.88"}, "hops": [{"top_eV": 1.27, "neighbours_at_the_top_Å": "O 2.20, O 2.28", "next_site_eV": 0.62, "neighbours_there_Å": "O 2.15, B 2.26, O 2.39", "guest_moves_Å": 2.7, "film's_largest_move_Å": 1.9, "lesser_sites_passed": 2}, {"top_eV": 1.37, "neighbours_at_the_top_Å": "O 2.22, O 2.26", "next_site_eV": 0.48, "neighbours_there_Å": "O 2.01, O 2.39, O 2.43, Si 2.50", "guest_moves_Å": 2.3, "film's_largest_move_Å": 1.3, "lesser_sites_passed": 3}, {"top_eV": 1.97, "neighbours_at_the_top_Å": "O 2.31, O 2.35, Si 2.42, O 2.65", "next_site_eV": 1.66, "neighbours_there_Å": "O 2.33, O 2.35, Si 2.61, O 2.77", "guest_moves_Å": 2.6, "film's_largest_move_Å": 1.4, "lesser_sites_passed": 1}, {"top_eV": 1.53, "neighbours_at_the_top_Å": "O 2.38, O 2.67, O 2.72", "next_site_eV": 0.42, "neighbours_there_Å": "none (the nearest is O at 3.48)", "guest_moves_Å": 3.0, "film's_largest_move_Å": 0.8}, {"top_eV": 1.2, "neighbours_at_the_top_Å": "O 2.27", "next_site_eV": 1.15, "neighbours_there_Å": "O 2.02, Si 2.49, O 2.62, O 2.71", "guest_moves_Å": 2.6, "film's_largest_move_Å": 0.8}], "film's_bonds_changed_at_the_end": {"broken": {"Si–O": 1}, "made": {"Si–O": 1}}, "lasting_change_in_the_film_eV": 0.0}}, "cell 2": {"search": "10 paths that a learned potential proposed, 132 pulls (13 of them drawing together atoms of the film that had lost a bond) and 18 bands met 127 sites and 33 converged saddles, in 13,359 force calls, of which the last 4,395 gained little or nothing.", "barrier_eV": {"r²SCAN": 1.69, "r²SCAN+rVV10": 1.69, "PBEsol": 1.54, "HSE06": 1.7, "DD-PBE0": 1.81}, "r²SCAN": {"lowest_site": {"film's_bonds_changed": {"broken": {"Si–O": 1}}, "neighbours_Å": "O 2.00, O 2.49, Si 2.55, O 2.59", "guest's_Bader_charge_e": 1.07, "cell's_moment_μB": 4.0, "guest's_Hirshfeld_moment_μB": 3.55, "highest_filled_level": {"over_the_film's_valence_edge_eV": 3.07, "share_on_the_guest": 0.78}, "lowest_empty_level": {"over_the_film's_valence_edge_eV": 5.84, "share_on_the_guest": 0.71}, "film's_strain_energy_eV": 6.27, "atoms_within_3.6_Å_of_the_guest_xyz": "O -1.58 0.65 -1.03; O -1.40 -2.03 0.35; Si 0.95 2.03 -1.22; O 1.75 -1.32 1.39; O -1.13 -1.26 2.52; B -2.33 -1.93 -0.68; B -1.61 -2.25 1.71; O 3.29 -0.43 -0.46; Si 3.13 -0.44 1.13; O 2.81 1.04 1.66; O 0.47 1.99 -2.82; O -1.93 -2.28 -1.92; Si -2.62 1.63 -1.76; O 2.61 2.00 -1.40"}, "highest_top": {"distance_from_the_lowest_site_Å": 1.9, "film's_bonds_changed_since_then": {"made": {"Si–O": 1}}, "neighbours_Å": "O 2.20, O 2.51, O 2.72, O 2.80", "guest's_Bader_charge_e": 0.6, "cell's_moment_μB": 4.0, "guest's_Hirshfeld_moment_μB": 3.74, "lowest_empty_level": {"over_the_film's_valence_edge_eV": 6.02, "share_on_the_guest": 0.34}, "film's_strain_energy_eV": 2.63, "atoms_within_3.6_Å_of_the_guest_xyz": "O 1.65 0.47 -1.37; O -1.72 -0.78 1.64; Si 2.29 1.34 -0.01; O -2.35 -1.28 -0.49; O -1.27 2.46 0.44; B -2.75 -0.86 0.73; O 2.75 0.31 1.20; Si 0.25 3.04 -0.04; O 0.14 2.99 -1.69; O 1.85 2.89 0.31; O -1.71 -0.78 -2.92; Si 1.89 0.38 -2.99"}, "hops": [{"top_eV": 1.69, "neighbours_at_the_top_Å": "O 2.20, O 2.51, O 2.72, O 2.80", "next_site_eV": 0.61, "neighbours_there_Å": "O 2.00, Si 2.48, O 2.51", "guest_moves_Å": 2.6, "film's_largest_move_Å": 1.3, "lesser_sites_passed": 1}, {"top_eV": 1.55, "neighbours_at_the_top_Å": "O 2.22, O 2.26, Si 2.49, O 2.58", "next_site_eV": 0.95, "neighbours_there_Å": "O 1.98, O 2.44, Si 2.48, O 2.57", "guest_moves_Å": 1.8, "film's_largest_move_Å": 1.2, "lesser_sites_passed": 3}, {"top_eV": 1.51, "neighbours_at_the_top_Å": "O 2.12, O 2.20", "next_site_eV": 0.56, "neighbours_there_Å": "O 2.11, B 2.18, O 2.30, O 2.79", "guest_moves_Å": 2.4, "film's_largest_move_Å": 1.6, "lesser_sites_passed": 1}, {"top_eV": 1.15, "neighbours_at_the_top_Å": "O 1.95, B 2.21, O 2.76", "next_site_eV": 0.83, "neighbours_there_Å": "O 1.96, B 2.19, O 2.28", "guest_moves_Å": 2.5, "film's_largest_move_Å": 1.6, "lesser_sites_passed": 3}, {"top_eV": 1.55, "neighbours_at_the_top_Å": "O 2.20, B 2.20, O 2.28, O 2.42", "next_site_eV": 0.91, "neighbours_there_Å": "O 2.25, O 2.27, B 2.32", "guest_moves_Å": 1.9, "film's_largest_move_Å": 1.0}, {"top_eV": 0.65, "neighbours_at_the_top_Å": "O 2.49", "next_site_eV": 0.39, "neighbours_there_Å": "O 2.14, B 2.23, O 2.37", "guest_moves_Å": 4.7, "film's_largest_move_Å": 1.0, "lesser_sites_passed": 3}], "film's_bonds_changed_at_the_end": {"made": {"Si–O": 1}}, "lasting_change_in_the_film_eV": 0.0}}}, "run_times": ["further relaxations at one charge, in r²SCAN at the searches' cutoff, in our DFT code, 2 runs (111 atoms): 4,463 to 5,313 s each on 16 vCPUs (AMD EPYC 9755, Intel Xeon).", "a stretch of the search for hops, in r²SCAN at the searches' cutoff, in our DFT code, 3 runs (111 atoms): 7,421 to 8,412 s each on 16 vCPUs (AMD EPYC, Intel Xeon).", "searches for saddles and their ends with a learned potential, and not DFT, 4 runs (111 atoms): 530 to 728 s each on one shared H100.", "saddles from proposed paths, in r²SCAN at the searches' cutoff, in our DFT code (111 atoms): 473 s on one H100.", "a stretch of the search for hops, in r²SCAN at the searches' cutoff, in our DFT code, 2 runs (111 atoms): 961 to 1,223 s each on one H100.", "bands that could complete a lower chain, in r²SCAN at the searches' cutoff, in our DFT code, 2 runs (111 atoms): 141 to 193 s each on one H100.", "single points in r²SCAN, with the search for lower states, in our DFT code, 6 runs (110 to 111 atoms): 162 to 1,491 s each on 8 vCPUs (AMD EPYC, Intel Xeon).", "single points in r²SCAN, then r²SCAN+rVV10, then PBEsol, with the search for lower states, in our DFT code, 5 runs (111 atoms): 250 to 497 s each on 8 vCPUs (AMD EPYC, Intel Xeon).", "single points in HSE06, then DD-PBE0, with the search for lower states, in our DFT code, 5 runs (111 atoms): 30 to 44 s each on one H100.", "relaxations of the film with the guest taken out, in r²SCAN at the searches' cutoff, in our DFT code, 2 runs (110 atoms): 560 to 570 s each on 4 vCPUs (Intel Xeon).", "saddles from proposed paths, in r²SCAN at the searches' cutoff, in our DFT code (111 atoms): 18,154 s on 16 vCPUs (AMD EPYC)."]}